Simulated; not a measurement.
{"formula": "C14H12N2O8", "space_group": "P-1", "property": "Bader charges", "method": {"name": "r²SCAN+rVV10, with Bader's analysis of the density", "program": "our DFT code", "known_error": "In our tests on over 100 crystals, our DFT code's and VASP's mean charges of an element differed by 0.01 e in the median, and by about 0.3 e at most, in perchlorates, where our DFT code's match a calculation with all the electrons."}, "notes": ["Sites are numbered by element in the order of the structure's list, and are given only where an element's atoms differ by 0.05 e or more.", "A Bader charge is not an oxidation state: in a salt it's usually smaller, and in an alloy it also counts how the atoms share the space.", "Our own script averages the atoms' charges, and gives any maximum of the density on a bond between two like atoms of a non-metal or metalloid to those atoms.", "The remaining notes are on the crystal's structure and ground state.", "In a crystal of molecules, the gap in r²SCAN+rVV10 was typically 35 to 45% narrower than by G₀W₀ in our tests."], "structure": {"cell": {"a": 3.587, "b": 9.712, "c": 10.355, "alpha": 116.48, "beta": 97.77, "gamma": 95.42}, "sites": [["C", "2i", 0.0453, 0.2106, 0.4924], ["C", "2i", 0.0327, 0.1876, 0.2567], ["C", "2i", 0.272, 0.3565, 0.5566], ["C", "2i", 0.2542, 0.3336, 0.3153], ["C", "2i", 0.3221, 0.7597, 0.1827], ["C", "2i", 0.3808, 0.4215, 0.4678], ["C", "2i", 0.4573, 0.7516, 0.044], ["H", "2i", 0.0702, 0.8858, 0.8599], ["H", "2i", 0.0572, 0.8427, 0.4438], ["H", "2i", 0.1606, 0.5414, 0.932], ["H", "2i", 0.2458, 0.9799, 0.6974], ["H", "2i", 0.3262, 0.3754, 0.2397], ["H", "2i", 0.3549, 0.4162, 0.6752], ["O", "2i", 0.0976, 0.6438, 0.1658], ["O", "2i", 0.33, 0.6206, 0.9208], ["O", "2i", 0.3318, 0.1416, 0.9535], ["O", "2i", 0.4492, 0.8831, 0.2997], ["N", "2i", 0.0656, 0.8697, 0.6542]], "relaxed_in": "r²SCAN+rVV10", "starting_structure": "a measured one from the Crystallography Open Database"}, "values": {"mean_charges_e": {"C": 0.64, "H": 0.31, "O": -1.25, "N": -1.38}, "charges_of_unlike_sites_e": {"C1": 0.5, "C2": 0.5, "C3": 0.01, "C4": 0.01, "C5": 1.81, "C6": -0.01, "C7": 1.68, "H1": 0.18, "H2": 0.19, "H3": 0.67, "H4": 0.57, "H5": 0.14, "H6": 0.14}, "mean_basin_volumes_Å3": {"C": 8.2, "H": 3.7, "O": 16.2, "N": 12.6}}, "ground_state": {"method": "r²SCAN+rVV10", "program": "our DFT code", "energy_above_hull_meV_per_atom": 195, "magnetic_order": "none"}, "run_times": {"this_property": ["Our DFT code, r²SCAN+rVV10 single point with Bader charges (36 atoms, 144 k-points): 24 s on 16 vCPUs (AMD EPYC)."]}}